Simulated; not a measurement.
{"material": "amorphous Si₇₆P₂₄ oxide", "nominal_atomic_percent": {"O": 67.95, "P": 7.69, "Si": 24.36}, "how_its_cells_were_made": "The learned potential PET-MAD-S 1.6 cooled 6 melts of about 102 atoms (starting temperature 4200 to 4500 K) at 92 to 99 K/ps, with its pressure corrected to DFT's, to 45% of their starting temperature, and then to 300 K in a few ps. VASP, in r²SCAN+rVV10 without spin, then relaxed each glass's atoms and volume at 0 K. Springs kept the hot anions from pairing. So fast a quench leaves more disorder than a real glass has, and the composition may really crystallise or unmix.", "cell": "Number 6 of 6. One cell's values scatter about the glass's.", "atoms_in_the_cell": {"O": 70, "P": 8, "Si": 25}, "structure": {"method": "A learned potential's quench, last relaxed in r²SCAN+rVV10 by our DFT code.", "cubic_cell_side_angstrom": 11.267, "positions_angstrom": {"O": [[1.62, 10.54, 0.05], [9.42, 10.02, 4.88], [0.46, 2.73, 10.28], [7.98, 5.98, 6.27], [0.49, 6.09, 5.62], [0.65, 9.15, 9.36], [3.14, 6.69, 1.44], [5.53, 7.21, 6.08], [7.15, 10.69, 8.18], [9.72, 3.83, 6.62], [3.94, 8.59, 11.23], [3.79, 8.94, 8.67], [4.95, 2.68, 5.55], [4.28, 0.08, 1.35], [10.17, 7.49, 4.6], [7.57, 4.19, 8.11], [9.8, 1.16, 6.09], [7.52, 8.2, 7.56], [6.71, 1.71, 3.81], [4.84, 0.09, 3.96], [5.12, 4.19, 7.67], [2.22, 1.74, 5.32], [5.99, 3.84, 9.93], [10.48, 6.64, 2.26], [9.53, 1.59, 11.11], [0.65, 2.29, 7.2], [7.98, 6.11, 2.05], [8.84, 8.47, 2.66], [1.26, 8.06, 0.22], [0.46, 2.24, 3.52], [4.0, 2.31, 2.79], [2.36, 0.33, 3.16], [10.54, 9.63, 0.13], [3.21, 2.27, 7.46], [8.09, 10.09, 0.53], [6.12, 6.17, 8.88], [3.12, 1.67, 10.93], [7.43, 3.53, 5.54], [0.45, 11.17, 4.84], [1.39, 6.7, 3.4], [7.18, 10.52, 3.37], [0.66, 3.88, 1.47], [5.75, 4.13, 3.53], [9.81, 4.18, 11.23], [2.84, 4.19, 9.27], [7.62, 8.17, 4.95], [10.83, 4.69, 3.8], [5.63, 1.6, 11.23], [5.84, 1.66, 7.79], [2.02, 4.06, 6.18], [4.61, 10.83, 7.11], [2.84, 6.61, 10.0], [4.57, 10.94, 10.19], [9.6, 2.88, 2.22], [3.38, 8.84, 6.04], [3.89, 7.23, 3.96], [0.84, 5.31, 10.47], [9.1, 7.66, 0.37], [6.18, 8.89, 9.8], [3.13, 6.28, 6.29], [3.26, 4.79, 3.08], [0.05, 0.34, 9.29], [6.67, 0.14, 5.7], [10.77, 10.2, 7.14], [2.02, 10.59, 7.62], [9.72, 2.16, 8.58], [8.83, 9.06, 9.62], [4.95, 4.0, 1.05], [7.47, 3.15, 0.73], [1.32, 5.86, 8.12]], "P": [[9.05, 7.09, 1.91], [2.01, 2.6, 6.56], [2.04, 5.39, 9.45], [6.2, 4.73, 8.7], [0.77, 9.43, 10.92], [6.42, 0.2, 4.15], [4.26, 0.82, 11.21], [9.02, 9.18, 11.19]], "Si": [[2.89, 6.37, 3.0], [6.09, 0.16, 7.23], [6.0, 3.18, 0.13], [9.05, 2.92, 0.7], [6.23, 3.05, 4.61], [8.2, 4.44, 6.62], [1.68, 5.67, 6.53], [11.01, 3.48, 2.77], [10.39, 10.93, 5.73], [4.46, 3.84, 2.58], [11.16, 6.32, 3.98], [4.64, 9.32, 9.99], [7.13, 7.36, 6.24], [4.02, 7.41, 5.56], [3.87, 0.71, 2.79], [1.3, 1.04, 4.12], [9.01, 8.57, 4.27], [3.41, 9.78, 7.34], [7.4, 9.19, 8.8], [10.58, 1.66, 9.87], [4.79, 2.7, 7.16], [0.57, 10.42, 8.33], [2.8, 7.48, 0.12], [0.16, 4.03, 11.2], [10.23, 2.37, 7.08]]}}, "density": {"method": "The volume that VASP's r²SCAN+rVV10 gave after the learned potential's quench.", "known_error": "It was 4% from the measured density (root mean square) in 45 oxide glasses and dense films.", "g_per_cm3": 2.4}, "thermal_conductivity": {"method": "Calculated by the harmonic theory of Allen and Feldman, in r²SCAN+rVV10 without spin, by our plane-wave PAW DFT code. That relaxed the cell's atoms again at its volume, to 0.003 eV/Å, and found its force constants by perturbation theory, at 500 eV and Γ. They were interpolated to 4×4×4 wavevectors, with the long-ranged forces of the Born charges. A mode's diffusivity sums its couplings to the others by the heat flux, and we gave that sum's delta function a Gaussian's standard deviation of 1.5 meV, which is four spacings of the lower half of the modes. The modes have Bose–Einstein statistics, and the structure is frozen at every temperature. Anharmonicity, the long free paths of sound waves, any electrons' heat and a film's interfaces are left out.", "known_error": "It usually reads low, and it failed its check on films. For about 55 bulk oxide glasses at room temperature, it gave a median 0.8 of the measured value, and 0.65 to 1.1 for eight in ten. About a quarter of those were measured as diffusivities, which we multiplied by our own heat capacities. For 19 oxide and nitride films the median was 0.8 too, but that range was 0.5 to 1.6, and it predicted the changes between one laboratory's films no better than assuming none. In–Zn and In–Ga–Zn oxides read 0.45 to 0.75, and no oxide of Hf or Zr could be checked. Other temperatures are nearly unchecked, and the cold values can be much lower still, as Si₃N₄'s was at 100 K.", "at_300_k_w_per_m_k": 0.89, "along_x_y_and_z_at_300_k_w_per_m_k": [0.79, 0.806, 1.07], "by_temperature_w_per_m_k": {"100 K": 0.444, "150 K": 0.612, "200 K": 0.733, "250 K": 0.822, "300 K": 0.89, "400 K": 0.985, "500 K": 1.05, "600 K": 1.09}}, "dielectric_response": {"method": "Perturbation theory in r²SCAN+rVV10 by our DFT code, on a shifted 2×2×2 mesh, with the ions' part from the harmonic modes at Γ. One soft mode can dominate that part in a cell.", "known_error": "These weren't themselves checked against measurements. In 356 oxide cells both constants were a median 2% above those of a method in VASP, whose static constant erred by about 25% against measured oxides. That one was 1.6 to 1.8 times too high for five of nine films with much La or Zr, and only 0.4 to 0.6 of the four highest measured constants, those of Nb₂O₅, SrTa₂O₆, LaLuO₃ and a bismuth borate.", "electronic_dielectric_constant": 2.25, "static_dielectric_constant": 4.28, "mean_born_charges_e": {"O": -1.57, "P": 3.42, "Si": 3.31}}, "run_times": ["r²SCAN+rVV10 relaxation, perturbation theory with a field and Allen–Feldman sums in our DFT code (103 atoms): 441 s on 16 vCPUs (AMD EPYC)."]}